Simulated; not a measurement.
{"formula": "Rb2U2O7", "space_group": "P2_1/c", "property": "spin–orbit splittings at the band edges", "method": {"name": "r²SCAN with spin–orbit coupling", "program": "dft", "known_error": "In our tests on 11 semiconductors with no atom heavier than tellurium, r²SCAN's split-off energies were typically 5% under the measured ones (in Carrier and Wei, arXiv:cond-mat/0403409), while its gaps are usually too narrow, and its spin splittings have had only one test against measurement (Sakano et al., arXiv:1205.3005)."}, "notes": ["The bands, and so the gap, were made self-consistent with spin–orbit coupling, with no atom moved.", "The crystal has an inversion, which with time reversal keeps every level twofold, so no band's spins are split.", "The remaining notes are on the crystal's structure and ground state.", "A real form can lie above another if it is made at high pressure or temperature. DFT can also misrank two forms, as r²SCAN puts rutile above anatase, and hcp Co above bcc.", "Where empty 5f levels set the gap, that in r²SCAN can be far narrower than a hybrid functional's, and we haven't tested it against measurement.", "With spin–orbit coupling a gap in r²SCAN is usually too narrow, so it needn't be nearer the real one than the gap without."], "caution": "Some of these results are doubtful; see the notes after them.", "values": {"r²SCAN_gap_without_the_coupling_eV": 2.09, "r²SCAN_gap_with_the_coupling_eV": 1.59, "valence_top_at": "Γ", "conduction_bottom_at": "Γ", "valence_spin_splitting_meV": 0, "valence_spin_splitting_coefficient_α_eV_Å": 0, "conduction_spin_splitting_meV": 0, "conduction_spin_splitting_coefficient_α_eV_Å": 0}, "structure": {"cell": {"a": 7.382, "b": 8.045, "c": 6.99, "beta": 108.72}, "sites": [["Rb", "4e", 0.4932, 0.1195, 0.2268], ["U", "4e", 0.0067, 0.6217, 0.7776], ["O", "2a", 0, 0, 0], ["O", "4e", 0.0153, 0.6387, 0.1092], ["O", "4e", 0.2587, 0.1371, 0.8087], ["O", "4e", 0.2729, 0.6193, 0.8665]], "relaxed_in": "r²SCAN", "starting_structure": "a measured one from the Crystallography Open Database"}, "ground_state": {"method": "r²SCAN", "program": "dft", "energy_above_hull_meV_per_atom": 12, "magnetic_order": "none"}, "notes_on_the_results": {"notes": ["Without the coupling, the valence edge at Γ has three levels within 693 meV. With it, the second pair of levels there lies 453 meV lower than the first, and the third 821 meV lower. The closest fit to one threefold level has a split-off energy of 366 meV. That doesn't count as a value, since levels so far apart may be unrelated, and fit by chance.", "Without the coupling, the conduction edge isn't a threefold level that lies clear of the other bands, so it gets no split-off energy.", "The remaining notes are on the crystal's structure and ground state.", "The crystal lies 12 meV per atom above another structure of this formula, one built by analogy with a form of Ba₂U₂O₇, in space group Imma."]}, "run_times": {"this_property": ["r²SCAN+SOC single point with band energies (22 atoms, 24 k-points, with a search for the band edges over many further k-points): 7.6 min on 16 vCPUs (AMD EPYC)."]}}